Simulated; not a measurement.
{"property": "capture of carriers at a defect's level", "host": "monoclinic HfO₂", "formula": "HfO2", "space_group": "P2_1/c", "defect": "Lu on a site of Hf next to Sc on a site of Hf", "symbol": "Lu_Hf–Sc_Hf", "level": "(0/-1)", "method": "Every value is calculated by DFT, and not measured, in our plane-wave PAW DFT code. Each is under its method's name: the screened hybrid HSE06; DD-r²SCAN, which is r²SCAN with a share of 1/ε∞ = 0.22 of unscreened exact exchange; the middle-range hybrid HISS; or plain r²SCAN, whose gap is too narrow. The cell has 144 sites, on r²SCAN's lattice, with one mean-value k-point and smooth cutoffs centred on 510 eV (HSE06 and HISS) and 540 eV (DD-r²SCAN and r²SCAN). Each charge's start came from a search of many sites, shapes and spins in r²SCAN and HSE06, on an earlier build. HSE06 relaxed those starts. To find two states that a downhill path joins, one charge's structure is then given the other charge and relaxed. Each method relaxed both states at those spins, and followed each along the line through the minima, with closed shells kept unpolarised. Lower electronic states were searched for at both minima's structures, and not at the other points. The points take a looser SCF tolerance than the default, which moved a test's energy by under 0.2 meV. Where the carrier leaves its orbital on the defect, the difference of the two curves is extended as a straight line. Levels have Kumagai and Oba's correction (Phys. Rev. B 89, 195205), and count from that method's own band edges. The ions beyond the cell are added, as a second vibration that a point charge displaces, to the relaxation energies, Huang–Rhys factors, light, barriers and cross-sections. Cross-sections follow Alkauskas, Yan and Van de Walle (Phys. Rev. B 90, 075202), on each method's anharmonic curves. All take HSE06's electron–phonon coupling with the bands within 26 meV of the edge, uncorrected for the cell's charge, and a point charge's Sommerfeld factor at HSE06's harmonic mean mass. That analysis is by our own code. There is no spin–orbit coupling, dispersion term, vibrational entropy or narrowing of the gap by vibrations.", "lab_check": {"result": "This kind missed most of the marks that were set before it was compared with measurements. Only its levels passed. The figures are HSE06's, mostly for Si, Ge and GaN, and no gate oxide or silicon nitride was checked.", "levels": "Passed in HSE06 and DD-r²SCAN, and missed in the other two. 55 of 57 were found, and missed by 0.13 eV on average (10% of the gap), and by up to 0.67. DD-r²SCAN's missed by 0.13, HISS's by 0.18 and r²SCAN's by 0.28. Differences within a host missed by 0.14 eV, which is 90% of their mean size, though those over 0.2 eV had the right sign in 93% of pairs. The only three in oxides (Ga₂O₃ and ZnO) were all about 0.4 eV too shallow (34 to 71% of their depth). HSE06's gaps of GaN and AlN are 8% too narrow, and the other hybrids' 5 to 16% too wide. Oxides' gaps may be further off.", "relaxation_energies": "Missed. 20 were too large by 0.17 eV on average (53% of the measured mean), as an offset and not a factor, and the other hybrids' were larger still. In GaN about 0.07 eV of that comes from how the measured ones are defined. Changes within a host were good to 28%, and those over 0.1 eV had the right sign in 96% of pairs. Ten phonon energies were 37% too low, largely as they leave out the ions beyond the cell.", "light": "Missed. All 16 energies were too low, by 0.45 eV on average (17%; DD-r²SCAN's missed by 12% and HISS's by 11%) and by up to 1.3 in ZnO, though changes over 0.2 eV within a host all had the right sign. Ten widths in GaN were within 11% on average, but their order was unreliable.", "cross_sections": "Missed badly. 30 of 44 got a value. The 16 that release under three times their relaxation energy were off by a median factor of 10, and by up to 10⁵. The other 14 were off by a median factor of about 6,000, and by up to 10¹⁰ or more, nearly all too low, as were all 7 at attractive centres.", "barriers": "Missed. The cross-sections' own had a value for only 11, which missed by 0.02 eV on average, or as much as their size. Of the 16 classical barriers on the curves, 8 were under 0.1 eV, and the rest were 0.12 to 2.3 eV. So a high barrier or a small cross-section here doesn't show that the real capture is slow."}, "known_error": "A random sample, of 69 levels of 25 defects, was repeated in HSE06 in a cell about twice as large, at one k-point. In gaps over 2 eV the levels moved by 0.3% of the gap on average, the relaxation energies by 1.5% of their mean and the barriers by 5% of theirs. In narrower gaps those were 1.3%, 7% and 27%, the last mostly in a few cases. Cross-sections typically moved under twofold, but at worst by over 10⁵ (in Ge). By the later, fuller set of those repeats, about one in nine distances between the minima, and one in seven Huang–Rhys factors, moved by 10% or more. Searching 26 crossings in all coordinates changed their barriers by about 20% of their mean, and lowered 5 by over 0.1 eV. In a small cell, VASP's HSE06 repeated 172 sums of the two relaxation energies to 0.3% of their mean in the wider gaps, and to 0.5% in the narrower. In one more it ended in another electronic state, and was 55% higher. A barrier that rests on an extended curve is rough. Searching 61 defects again, with three times the random moves, found a lower state at 7 of their 183 stable charges (4%).", "definitions": "Q is the mass-weighted distance along the straight line from the higher charge's minimum (x = 0) to the lower's (x = 1). A charge's relaxation energy is its energy at the other's structure above its own minimum. Its phonon energy is from the cell's curvature along Q about that minimum, and its Huang–Rhys factor counts the phonons in its relaxation. A barrier on the curves is the least classical energy at which the two states meet, with the carrier at its band's edge. Tunnelling or a crossing off the line can make a real activation energy far lower, and a repulsive centre's field adds to it. Marcus's is (released − λ)²/4λ, for the mean relaxation energy λ, where the two are within twofold. A capture is inverted if it releases more than the final charge's relaxation energy. Light's energies are vertical ones, between the level and that band's edge. They're given where they lie in the gap and both charges keep the carrier on the defect, and don't show that it glows. A width is at half height, for a Gaussian. It takes one vibration along the line for all those in the cell, and so is narrower than they would give wherever soft and stiff ones both take part. A cross-section is for direct capture by many phonons alone, into one final structure, and is the coefficient over √(3kT/m), with the density-of-states mass. It leaves out capture through excited or hydrogen-like states, other vibrations, Auger capture and light, so a real one can be far larger. The carrier is taken to be in its band, though many oxides trap holes by themselves. A host's atom between the sites, with an empty site beside it, has sometimes just swung aside by about 1 Å, with its bonds whole. A small v is a vacancy.", "notes_with_values_in_HSE06_unless_they_name_another_method": ["In this host HSE06 traps a hole with no defect, about 0.11 eV from its band's edge. So a defect binds one only by as much as its level is deeper than that.", "Some of these results are doubtful; see the notes after them."], "band_gap_eV": {"HSE06": 5.72, "DD-r²SCAN": 6.58, "HISS": 6.58, "r²SCAN": 4.59}, "level_above_valence_band_eV": {"HSE06": 1.28, "DD-r²SCAN": 1.46, "HISS": 1.75, "r²SCAN": 0.03}, "distance_between_the_minima_u½Å": {"HSE06": 5.79, "DD-r²SCAN": 5.84, "HISS": 5.93, "r²SCAN": 6.77}, "longest_move_of_an_atom_Å": {"HSE06": 0.79, "DD-r²SCAN": 0.79, "HISS": 0.79, "r²SCAN": 0.87}, "part_of_each_relaxation_energy_from_ions_beyond_the_cell_eV": 0.28, "states": [{"charge": 0, "net_spin_μB": 0, "structure_in_HSE06": "One Lu lies on a 7-fold site of Hf, with 7 O at 2.15 to 2.30 Å. One Sc lies on a 7-fold site of Hf, with 7 O at 2.05 to 2.42 Å. Those two atoms are 3.51 Å apart. Of the host's other atoms, these have drawn together: O–O from 2.79 to 1.45 Å. Of the host's other atoms, these have drawn apart: Hf–O from 2.14 to 3.08 Å.", "relaxation_is_a_rough_one_from_an_extended_curve_in": "r²SCAN", "relaxation_energy_eV": {"HSE06": 2.11, "DD-r²SCAN": 2.28, "HISS": 3.09, "r²SCAN": 2.76}, "phonon_energy_meV": {"HSE06": 79, "DD-r²SCAN": 78, "HISS": 85, "r²SCAN": 66}, "Huang_Rhys_factor": {"HSE06": 27.0, "DD-r²SCAN": 29.0, "HISS": 36.0, "r²SCAN": 41.0}}, {"charge": -1, "net_spin_μB": 1, "structure_in_HSE06": "One Lu lies on a 7-fold site of Hf, with 7 O at 2.15 to 2.29 Å. One Sc lies on a 7-fold site of Hf, with 7 O at 2.06 to 2.32 Å. Those two atoms are 3.53 Å apart.", "relaxation_energy_eV": {"HSE06": 4.28, "DD-r²SCAN": 4.56, "HISS": 4.76, "r²SCAN": 4.32}, "phonon_energy_meV": {"HSE06": 30, "DD-r²SCAN": 32, "HISS": 33, "r²SCAN": 35}, "Huang_Rhys_factor": {"HSE06": 130.0, "DD-r²SCAN": 140.0, "HISS": 140.0, "r²SCAN": 120.0}}], "electron_capture": {"reaction": "Lu_Hf–Sc_Hf(0) + e⁻ → Lu_Hf–Sc_Hf(-1)", "centre": "neutral", "energy_released_eV": {"HSE06": 4.44, "DD-r²SCAN": 5.12, "HISS": 4.83, "r²SCAN": 4.55}, "barrier_rests_on_an_extended_curve_in": "HSE06, DD-r²SCAN and HISS", "barrier_on_the_curves_eV": {"HSE06": 0.0, "DD-r²SCAN": 0.05, "HISS": 0.0, "r²SCAN": 0.01}, "Marcus's_barrier_eV": {"HISS": 0.05, "r²SCAN": 0.07}, "emitted_light_eV": {"HSE06": 0.15, "DD-r²SCAN": 0.56, "HISS": 0.06, "r²SCAN": 0.24}, "no_cross_section": "No usable electron–phonon coupling was obtained."}, "hole_capture": {"reaction": "Lu_Hf–Sc_Hf(-1) + h⁺ → Lu_Hf–Sc_Hf(0)", "centre": "attractive", "energy_released_eV": {"HSE06": 1.28, "DD-r²SCAN": 1.46, "HISS": 1.75, "r²SCAN": 0.03}, "barrier_rests_on_an_extended_curve_in": "r²SCAN", "Marcus's_barrier_eV": {"HISS": 0.3, "r²SCAN": 0.87}, "absorbed_light_that_frees_the_carrier_eV": {"HSE06": 5.57, "DD-r²SCAN": 6.02, "HISS": 6.51, "r²SCAN": 4.35}, "doubts_on_the_cross_section": "The coupling was taken at a minimum beyond the stretch over which the curves follow one orbital, so it may be another orbital's. An attractive centre often captures much faster through its hydrogen-like states.", "direct_multiphonon_cross_section_at_300_K_cm²": {"HSE06": 6.8e-22, "DD-r²SCAN": 1.9e-21, "HISS": 1.4e-23, "r²SCAN": "under 1e-24"}, "its_range_among_the_hybrids_in_decades": 2.1, "in_HSE06": {"coupling_eV_per_u½Å": 0.028, "coupling_taken_at": "Lu_Hf–Sc_Hf(0)", "Sommerfeld_factor_at_300_K": 15.0, "coefficient_at_300_K_cm³_per_s": 4.5e-15, "cross_section_cm²": {"150 K": "under 1e-24", "450 K": 2.8e-19}, "its_activation_energy_near_300_K_eV": 0.45}}, "agreement_between_methods": {"the_level_lies": {"in the gap's lower half": "HSE06, DD-r²SCAN, HISS and r²SCAN"}, "the_lower_barrier_on_the_curves_is": {"the electron's": "HSE06, DD-r²SCAN, HISS and r²SCAN"}, "the_electron's_capture_is": {"inverted": "HSE06, DD-r²SCAN, HISS and r²SCAN"}, "the_hole's_capture_is": {"not inverted": "HSE06, DD-r²SCAN, HISS and r²SCAN"}, "range_of_λ_among_the_hybrids_as_percent_of_its_mean": 21}, "atoms_in_HSE06": {"orbital_that_takes_the_carrier": "By Löwdin's projections at x = 0.43 and one k-point, which can make like atoms differ, it has 43% on O11 (mostly p) and 35% on O13 (mostly p), and 3% on the half of the atoms that is furthest from the defect.", "bonds_and_near_distances_that_change_most_Å_from_0_to_-1": ["O13–O11 1.448 → 2.658", "Hf1–O13 3.076 → 2.202", "O13–Lu1 3.046 → 3.745", "O13–Hf4 2.224 → 2.052", "Hf2–O14 2.096 → 2.214", "Hf1–O15 2.027 → 2.133"], "columns": "atom | place at x = 0, in Å from the defect's middle | move to x = 1, in Å | moments at x = 0 and 1, in μB | Bader charges likewise", "nearest_atoms": ["Lu1 | -0.87 -0.18 -1.51 | 0.02 0.01 -0.03 | 0.00 0.01 | 2.24 2.23", "Sc1 | 0.87 0.18 1.51 | 0.01 -0.01 0.01 | 0.00 0.00 | 2.18 2.18", "O1 | 2.08 1.67 0.78 | 0.00 0.01 0.00 | 0.00 0.00 | -1.35 -1.35", "O2 | 2.56 -0.96 1.82 | 0.04 0.03 -0.01 | 0.00 0.00 | -1.36 -1.35", "O3 | 1.59 0.83 3.41 | 0.03 0.01 0.01 | 0.00 0.00 | -1.36 -1.35", "O4 | -2.70 0.90 -1.87 | -0.05 -0.10 0.06 | 0.00 0.02 | -1.36 -1.36", "O5 | -0.24 1.31 -0.06 | 0.01 0.00 -0.02 | 0.00 0.00 | -1.41 -1.41", "O6 | -1.79 -1.08 -3.33 | 0.07 0.10 -0.12 | 0.00 0.02 | -1.37 -1.35", "O7 | -0.78 1.27 2.55 | 0.03 0.01 -0.02 | 0.00 0.00 | -1.41 -1.41", "O8 | 0.18 -1.42 0.11 | -0.01 0.04 0.01 | 0.00 0.01 | -1.41 -1.41", "O9 | 0.22 1.33 -2.76 | 0.01 0.01 -0.01 | 0.00 0.00 | -1.41 -1.41", "O10 | 0.71 -1.41 -2.57 | 0.01 -0.01 0.00 | 0.00 0.00 | -1.42 -1.42", "O11 | -2.42 -1.44 -0.41 | 0.21 -0.33 -0.36 | 0.00 0.75 | -0.75 -0.86", "O12 | -0.47 -1.43 2.73 | 0.19 0.00 0.01 | 0.00 0.00 | -1.41 -1.40", "O13 | -2.52 -0.93 0.94 | -0.02 0.00 0.79 | 0.00 0.06 | -0.74 -1.34", "Hf1 | -1.72 -0.18 3.81 | -0.05 -0.07 -0.14 | 0.00 0.00 | 2.75 2.77", "Hf2 | -1.23 -2.58 1.10 | -0.09 0.12 0.03 | 0.00 0.00 | 2.74 2.76", "O14 | -0.28 -4.00 -0.12 | -0.02 0.01 0.01 | 0.00 0.01 | -1.41 -1.41", "Hf3 | -3.94 -2.90 -1.06 | -0.02 -0.02 -0.03 | 0.00 0.00 | 2.75 2.75", "O15 | -1.12 1.22 5.16 | -0.03 -0.02 -0.04 | 0.00 0.00 | -1.39 -1.41", "O16 | -2.60 -4.22 -1.82 | -0.03 -0.05 0.01 | 0.00 0.06 | -1.37 -1.34", "Hf4 | -4.36 0.21 1.43 | 0.10 -0.04 0.08 | 0.00 0.00 | 2.76 2.76"]}, "curves_in_HSE06": {"columns": "x | Q in u½Å | the cell's energy in eV above its own minimum, of Lu_Hf–Sc_Hf(0) | of Lu_Hf–Sc_Hf(-1). Brackets mark a point that the curve leaves out, as one charge's electrons are changing their state there or before it, and a dash one that wasn't obtained.", "points": ["-0.26 | -1.51 | 2.665 | –", "-0.21 | -1.20 | 1.450 | –", "-0.15 | -0.85 | 0.627 | –", "-0.10 | -0.60 | 0.283 | (4.876)", "0.00 | 0.00 | 0.000 | (4.000)", "0.14 | 0.83 | 0.312 | 2.478", "0.29 | 1.65 | 0.923 | 1.368", "0.43 | 2.48 | 1.512 | 0.740", "0.57 | 3.31 | 1.865 | 0.397", "0.71 | 4.14 | 1.952 | 0.195", "0.86 | 4.96 | (1.891) | 0.059", "1.00 | 5.79 | (1.824) | 0.000", "1.23 | 7.14 | (2.040) | 0.263", "1.34 | 7.75 | (2.393) | 0.636", "1.47 | 8.52 | (3.190) | 1.452", "1.59 | 9.21 | (4.391) | 2.663"]}, "host_crystal": {"primitive_cell_Å": ["5.1136 0.0000 -0.0068", "0.0000 5.1816 0.0000", "-0.8647 0.0000 5.2237"], "supercell_matrix": [[-1, 2, -1], [1, 2, 1], [2, -1, -1]], "nearest_image_Å": 12.4, "means_over_directions_in_r²SCAN": {"optical_permittivity": 4.55, "static_permittivity": 17.6, "mean_longitudinal_optical_phonon_meV": 83}, "masses_of_one_band_and_valley_in_HSE06": {"electron": {"density_of_states": 1.6, "harmonic_mean": 1.3}, "hole": {"density_of_states": 3.1, "harmonic_mean": 2.7}}}, "notes_on_the_results": {"notes_with_values_in_HSE06_unless_they_name_another_method": ["At the other charge's structure Lu_Hf–Sc_Hf(0) has a lower electronic state than the one whose values are given: by 0.70 eV in HSE06 (net spin 0 μB), 0.95 eV in DD-r²SCAN (net spin 0 μB) and 1.23 eV in HISS (net spin 2 μB).", "This Lu_Hf–Sc_Hf(-1) lies 0.26 eV above the lowest that was found at that charge, and so is metastable. The level between the two charges' lowest states is at 1.02 eV from the valence band's edge.", "Lu_Hf–Sc_Hf(-1) is never the lowest charge (a negative U), by at least 0.06 eV: 0 and -2 are equal at 0.97 eV from the valence band's edge.", "In HSE06 the relaxation energy of Lu_Hf–Sc_Hf(0) is from a calculated point that the curves leave out, where the carrier has partly spread. The extended curve passes above it, at 2.35 eV, since the spreading lowers that point and the extension can overshoot.", "In HSE06 and HISS the carrier changes its orbital on the defect between the minima. The curves keep to one orbital, so barriers beyond that change are less sure.", "In HSE06 a curve has a hump between the minima, so the straight line is a poor path, and its barriers, phonon energies and cross-sections may be far off.", "In DD-r²SCAN the relaxation energy of Lu_Hf–Sc_Hf(0) is from a calculated point that the curves leave out, where the carrier has partly spread. The extended curve passes above it, at 2.57 eV, since the spreading lowers that point and the extension can overshoot.", "In DD-r²SCAN, HISS and r²SCAN an atom moves by over 0.6 Å, so one straight vibration describes the change only roughly.", "In HISS the relaxation energy of Lu_Hf–Sc_Hf(0) is from a calculated point that the curves leave out, where the carrier has partly spread. The extended curve passes above it, at 3.52 eV, since the spreading lowers that point and the extension can overshoot."]}, "run_times": ["HSE06 relaxation and search for lower electronic states in our DFT code, 4 runs (144 atoms): 35 to 186 s each on one H100.", "HSE06 in our DFT code: both charges' relaxations, the points of both curves, and the searches for lower electronic states (144 atoms): 302 s on one H100.", "HSE06 relaxation of the perfect supercell, and band edges in the primitive cell, in our DFT code (144 atoms): 19 s on one H200.", "HSE06 electron–phonon couplings with the band edges in our DFT code (144 atoms): 85 s on one H100.", "DD-r²SCAN in our DFT code: both charges' relaxations, the points of both curves, and the searches for lower electronic states (144 atoms): 407 s on one H100.", "DD-r²SCAN relaxation of the perfect supercell, and band edges in the primitive cell, in our DFT code (144 atoms): 17 s on one H200.", "HISS in our DFT code: both charges' relaxations, the points of both curves, and the searches for lower electronic states (144 atoms): 601 s on one H100.", "HISS relaxation of the perfect supercell, and band edges in the primitive cell, in our DFT code (144 atoms): 49 s on one H200.", "r²SCAN in our DFT code: both charges' relaxations, the points of both curves, and the searches for lower electronic states (144 atoms): 1,878 s on 32 vCPUs (AMD EPYC 9755).", "r²SCAN relaxation of the perfect supercell, and band edges in the primitive cell, in our DFT code (144 atoms): 20 s on 32 vCPUs (AMD EPYC)."]}